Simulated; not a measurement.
{"formula": "VP4O12", "space_group": "C2/c", "property": "effective masses", "method": {"name": "r²SCAN+U without spin–orbit coupling or phonons, as the bare bands' conductivity masses, averaged over each edge's carriers at 300 K", "program": "The DFT code and BoltzTraP2 26.3.1"}, "notes": ["A carrier's mass is the harmonic mean over directions.", "The distance to the next band is the least at one k-point, among the states within 0.1 eV of the edge.", "The moments are held in their order, which a real crystal may have lost at 300 K. Another order, even of nearly the same energy, can halve or double a heavy mass.", "Values are capped at 50 mₑ. A heavier mass is only rough, and the interpolation's noise can make it far too light.", "These masses can depend strongly on the U, and with the same U two codes differed by a quarter in one of our tests. Real carriers in such a crystal may hop as small polarons, which are left out.", "Coordinates of k are in the reciprocal axes of the conventional cell.", "The remaining notes are on the crystal's structure and ground state.", "r²SCAN+U can choose the wrong magnetic order, or give one to a crystal that really has none.", "A U can give moments to a compound with one d electron that really has none, as it does the metal SrVO₃, and VO₂, whose ions really pair."], "caution": "Some of these results are doubtful; see the notes after them.", "values": {"electron_mass_mₑ": "over 50", "electron_masses_by_direction_mₑ": {"at 2° from c": "over 50", "along b": "over 50", "at 2° from the normal to the bc plane": "over 50"}, "electron_density_of_states_mass_mₑ": 29, "effective_density_of_conduction_states_at_300_K_per_cm3": 4e+21, "conduction_bottom_at": "Γ", "distance_to_the_next_conduction_band_of_its_spin_eV": 0.0, "hole_mass_mₑ": 21, "hole_masses_by_direction_mₑ": {"along c": 7.3, "along b": "over 50", "normal to the bc plane": "over 50"}, "hole_density_of_states_mass_mₑ": 16, "effective_density_of_valence_states_at_300_K_per_cm3": 1.6e+21, "valence_top_at": "zone-boundary point k = (0, 1, 0.5)", "distance_to_the_next_valence_band_of_its_spin_eV": 0.14}, "structure": {"cell": {"a": 9.253, "b": 13.603, "c": 7.477, "beta": 112.54}, "sites": [["V", "4e", 0, 0.1365, 0.25], ["P", "8f", 0.0509, 0.3373, 0.0918], ["P", "8f", 0.1376, 0.0786, 0.6992], ["O", "4e", 0, 0.391, 0.25], ["O", "4e", 0, 0.8743, 0.25], ["O", "8f", 0.0633, 0.3465, 0.604], ["O", "8f", 0.1073, 0.2341, 0.1791], ["O", "8f", 0.1197, 0.031, 0.1905], ["O", "8f", 0.1441, 0.1259, 0.5212], ["O", "8f", 0.212, 0.3933, 0.1211]], "relaxed_in": "r²SCAN+U (U = 1 eV on V)", "starting_structure": "a calculated one from the Alexandria database"}, "ground_state": {"method": "r²SCAN+U", "program": "dft", "energy_above_hull_meV_per_atom": 29, "magnetic_order": "antiferromagnetic", "kind_of_order_is_decided_in_this_method": false}, "notes_on_the_results": {"notes": ["Electrons, whose edge lies at Γ: 120 mₑ at 2° from c, 140 along b and 340 at 2° from the normal to the bc plane, with a harmonic mean of 160. Their density-of-states mass, with all bands and valleys, is 29.3 mₑ. At the edge's own wavevector, the next band of its spin lies 0.01 eV higher. Among the states within 0.1 eV of the edge, that vertical distance falls to zero.", "Holes, whose edge lies at the zone-boundary point k = (0, 1, 0.5): 7.34 mₑ along c, 170 along b and 310 normal to the bc plane, with a harmonic mean of 20.6. Their density-of-states mass, with all bands and valleys, is 15.7 mₑ. At the edge's own wavevector, the next band of its spin lies 0.73 eV lower. Among the states within 0.1 eV of the edge, that vertical distance falls to about 0.14 eV.", "HSE06 puts the valence top at Γ, so the holes' masses may differ from these.", "The gap of these bands, 1.44 eV, is well under HSE06's, 2.90, but HSE06 can overstate the gaps of such compounds, so either may be the nearer.", "The remaining notes are on the crystal's structure and ground state.", "Another structure of this formula, one from the Materials Project in space group Pbcn, lies 10 meV per atom below the crystal.", "The magnetic order is undecided, since the lowest states are too close to rank with confidence.", "The gap depends on the order: in r²SCAN+U and on the same k-points, another state, with a net moment of 1.0 μB per formula unit, has a gap that is 0.15 eV narrower."], "on_the_method": {"known_error": "We have no test on magnets or on bands as narrow as its electrons' and holes', whose masses depend strongly on the functional and the U, and whose real carriers often hop as small polarons."}}, "run_times": {"this_property": ["r²SCAN+U single point with band energies, 5 runs (34 atoms, 96 k-points, spin-polarised): from 61 s (bands at 2 k-points) to 4.6 min (bands at 320 k-points) on 16 vCPUs, summing to 13 min.", "BoltzTraP2, band interpolation and Boltzmann transport (34 atoms, 10 bands, 190 irreducible k-points): 3 s on 4 vCPUs (AMD EPYC).", "Together these used 3.4 vCPU-hours."]}}